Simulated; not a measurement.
{"formula": "Mg3AgGa12", "space_group": "P4/mmm", "property": "relaxed structure and formation energy", "method": {"name": "r²SCAN", "program": "dft", "known_error": "On alloys and other crystals with few anions or none in our tests, it missed measured formation enthalpies by 0.05 eV per atom and volumes by 1.5% on average. Its competing phases and elements may have used any of our builds. Put on one zero, their energies agreed within 0.13 meV per atom in nine of ten, but about one magnetic run in fifty ended in another state."}, "notes": ["A learned potential took the relaxation's first steps, and DFT finished it. No distortion of lower symmetry was looked for, except any that an order of spins or orbitals brings, so the crystal may be unstable against one.", "The hull is built from a list of measured and predicted phases of these elements, in the same method. Most of those were relaxed by a learned potential and then loosely by DFT, which in a few left the potential's cell as it was.", "In our tests the cohesive energies of 22 transition metals missed by 0.4 eV per atom on average, and a compound carries its elements' errors in proportion.", "The states at the Fermi level are averaged over about 0.1 eV.", "A label such as Mg1 counts that element's sites, in the structure's order.", "The formation energy is relative to hcp Mg, fcc Ag and α-Ga.", "Our list of phases has no other structure of this formula, so none was compared."], "structure": {"cell": {"a": 4.138, "c": 16.617}, "sites": [["Mg", "1a", 0, 0, 0], ["Mg", "2g", 0, 0, 0.2512], ["Ag", "1b", 0, 0, 0.5], ["Ga", "1c", 0.5, 0.5, 0], ["Ga", "1d", 0.5, 0.5, 0.5], ["Ga", "2h", 0.5, 0.5, 0.2506], ["Ga", "4i", 0, 0.5, 0.1256], ["Ga", "4i", 0, 0.5, 0.3778]], "relaxed_in": "r²SCAN", "before_relaxation": {"source": "a calculated one from the Alexandria database", "space_group": "P4/mmm", "cell": {"a": 4.259, "c": 16.402}, "sites": [["Mg", "1a", 0, 0, 0], ["Mg", "2g", 0, 0, 0.2508], ["Ag", "1b", 0, 0, 0.5], ["Ga", "1c", 0.5, 0.5, 0], ["Ga", "1d", 0.5, 0.5, 0.5], ["Ga", "2h", 0.5, 0.5, 0.2497], ["Ga", "4i", 0, 0.5, 0.1259], ["Ga", "4i", 0, 0.5, 0.3773]]}}, "values": {"formation_energy_eV_per_atom": 0.001, "energy_above_hull_meV_per_atom": 93, "cohesive_energy_eV_per_atom": 2.63, "band_gap_eV": 0.0, "states_at_fermi_level_per_eV_per_atom": 0.32, "unenhanced_sommerfeld_coefficient_mJ_per_K2_per_mol_of_atoms": 0.74, "density_g_per_cm3": 5.94, "volume_Å3_per_atom": 17.78, "magnetic_order": "none", "dimensions_of_bonding": 3, "is_polar": false, "nearest_neighbours_Å": {"Ag–Ga": 2.9, "Ga–Ga": 2.9, "Mg–Ga": 2.93}, "neighbours": {"Mg1 and Mg2": "12 Ga at 2.93 to 2.95 Å [cuboctahedron]", "Ag": "12 Ga (8 at 2.90 and 4 at 2.93 Å) [cuboctahedron]", "Ga1, Ga3 and Ga4": "4 Mg at 2.93 to 2.94 Å and 8 Ga at 2.93 to 2.96 Å [cuboctahedron]", "Ga2": "8 Ga at 2.90 Å and 4 Ag at 2.93 Å [cuboctahedron]", "Ga5": "2 Ag at 2.90 Å, 8 Ga (2 at 2.90, 4 at 2.93 and 2 at 2.96 Å) and 2 Mg at 2.95 Å [cuboctahedron]"}, "lowest_mixture_of_other_formulas": [{"formula": "Mg2Ga5", "space_group": "I4/mmm", "share_of_atoms": 0.656, "formation_energy_eV_per_atom": -0.137, "structure_is_from": "the Materials Project"}, {"formula": "Ga", "share_of_atoms": 0.26}, {"formula": "Ag3Ga", "space_group": "R3", "share_of_atoms": 0.083, "formation_energy_eV_per_atom": -0.014, "structure_is_by_analogy": true}], "energy_above_that_mixture_meV_per_atom": 93}, "notes_on_the_results": {"notes": ["The relaxed crystal is itself among the listed phases, one from Alexandria.", "No moments survive from a start with parallel spins."]}, "run_times": {"relaxation_and_ground_state": ["The learned potential PET-MAD, first guess at the structure, which DFT may not use (16 atoms): 16 s on 4 vCPUs (Intel Xeon).", "r²SCAN single point, 3 runs (16 atoms): from 9 s (144 k-points, light settings) to 17 s (144 k-points, spin-polarised, light settings) on 4 vCPUs (AMD EPYC), summing to 38 s.", "r²SCAN single point (16 atoms, 768 k-points): 15 s on 16 vCPUs (AMD EPYC).", "r²SCAN relaxation, 2 runs (16 atoms): 15 s (243 k-points, 5 steps) and 27 s (768 k-points, 4 steps) on 16 vCPUs.", "r²SCAN single point with band energies (16 atoms, 196 k-points, bands at 102 k-points): 14 s on 16 vCPUs (AMD EPYC).", "Together these used 23 vCPU-minutes."]}}